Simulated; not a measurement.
{"property": "core-level binding energies and their shifts (XPS)", "surface": "AlN(10-10), with one OH on each top Al and one H on each top N", "species": "What this step leaves on the surface.", "step": "First ligand exchange, on AlN(10-10), with one OH on each top Al and one H on each top N: MoO₂Cl₂ binds at O–H and loses Cl as HCl", "equation": "O–H* + MoO₂Cl₂ → O–MoO₂Cl* + HCl", "notation": "A star marks what is bound to the surface.", "molecules": ["MoO₂Cl₂, dichlorodioxomolybdenum", "HCl, hydrogen chloride"], "structure_from": "r²SCAN+rVV10 in our DFT code relaxed it, after a search with a learned potential. In that functional the step's energy is -0.52 eV, where a negative one is downhill. That doesn't show that the step occurs, and the product may have lower forms.", "series": ["Core levels after a step on several surfaces: MoO₂Cl₂ binds at X–H and loses Cl as HCl, changing the surface"], "slab": "The slab was cut from the bulk crystal, with 4 bilayers and the same ending on its back. That and the lowest 2 bilayers are held. The best arrangements from annealing with the learned potential PET-MAD-S were at most 0.01 eV lower in DFT. Here its cell has 48 Al, 48 N, 14 O, 23 H, Mo and Cl in all, on 0.93 nm², which makes 1.08 of the added species per nm². The clean face is metastable, as a rearranged form of a slab of 132 atoms lies about 1.3 eV lower in r²SCAN+rVV10.", "definition": "A binding energy is the energy that takes one electron out of that atom's core shell, with the other electrons relaxed and the nuclei held, as in the main line of an X-ray photoelectron spectrum (XPS). It counts from the clean face's vacuum level, with the substrate's own lines held where they are on the clean face, as spectra are aligned in practice. A measured spectrum counts from the sample's Fermi level, and so lies several eV lower, so it's the distances between the lines here, the substrate's included, that compare with one. A shift is this line less the other, so that a positive one is a higher binding energy. Its initial-state part is the change in the depth of the shell's Kohn–Sham level without a hole, and its final-state part is the rest, which is negative where the hole is better screened. Satellites, multiplets and vibrations are left out.", "method": "Plane-wave PAW DFT in VASP 6.6.1, in r²SCAN, HSE06 and PBEsol, all on that one structure, with a cutoff of 450 eV, real-space projectors, Gaussian smearing of 0.05 eV, the Γ point, and the Coulomb kernel cut off across the vacuum. The PAW files are Al_GW, N_GW, O, H, Mo_sv and Cl_GW. Each energy is the difference of two self-consistent total energies, with and without the hole (ΔSCF). The hole is spherical and has no spin, and the rest of the core is frozen. The runs have no spin. The electron leaves the slab. Our own classical correction turns the thin slab, with a hole in every cell, into a thick solid with one hole. It treats the hole as a charge in a layered dielectric (after Komsa and Pasquarello, Phys. Rev. Lett. 110, 095505, 2013), whose permittivity is the slab's own answer to a field in r²SCAN. With a hole the bands' fillings are held, with few or no empty bands, so VASP's warnings of too few bands and of their order are expected. The energy is minimised until a step gains under 3 meV, or for at most 16 steps (twice, if those still gain over 30), in PBEsol from the ground state's orbitals, and then in each other functional from the last one's. That aims at the state which grows out of the ground state, though where the hole pulls an empty level down, electrons can drift into it. Charges are Bader's, from critic2, and count the hole's own. They're only a rough guide to a shift, since a hole makes its atom's basin swell, and the border between two atoms of one element moves easily. So a species' gain of Bader electrons overstates what the hole draws from the slab, most of all where its atom is bonded to the surface. A bond here is a distance within about 0.4 Å of the sum of two covalent radii.", "scale": "", "known_errors": "Our lab check was on OH, water and small molecules on oxides, half of them on TiO₂. r²SCAN missed 14 measured shifts between two lines of one element in one sample by 0.30 eV on average, or 11% of their mean size (HSE06 by 0.31 eV and PBEsol by 0.29 eV), and by 1.1 at most, and had the right sign in 14 of the 14 of 0.2 eV or more. It missed 4 distances between lines of unlike elements by 0.34 eV on average, or 0.16% (HSE06 by 0.26 eV and PBEsol by 0.53 eV), and by 0.5 at most. That met our own marks. It had no case like this one, with such a species on this sort of substrate, so these values' errors may be larger. A transition metal's own line in a compound is less sure: r²SCAN missed 6 measured shifts of Ti, Cr, Fe and Co between gases by 0.45 eV on average, or 18% (HSE06 by 0.30 eV). The scale of Mo and Al is set in a metallic crystal, and carries over to other materials less well. On such scales r²SCAN's binding energies of gases were off from measurements by -0.1 to +0.1 eV for Sn, -1.2 to -0.3 eV for Ti, -1.1 to -0.3 eV for Cr, +0.3 to +0.4 eV for Fe and +0.2 to +0.9 eV for Co (at most 0.3%), and no other element was tested. A distance between such a line and another element's has that error too, and shifts between like compounds should be surer. On the molecules by which we chose the PAW files, r²SCAN's shifts differed on average from those of all-electron PySCF, whose whole core relaxes, by 0.17 eV for Mo (3%; 4 molecules; 0.04 eV in the final-state part alone), 0.09 eV for Cl (3%; 7 molecules; 0.03 eV in the final-state part alone), 0.03 eV for O (2%; 8 molecules; 0.05 eV in the final-state part alone), 0.15 eV for Al (6%; 6 molecules; 0.09 eV in the final-state part alone) and 0.04 eV for N (1%; 8 molecules; 0.02 eV in the final-state part alone). In tests on a few insulators and semiconductors, a line moved by 0.03 eV on average and 0.16 at most with the holes twice as far apart, at the same coverage (21 holes, in PBEsol); by 0.03 eV on average and 0.10 at most with a thicker slab (9 holes, in PBEsol); by 0.01 eV on average and 0.08 at most with a finer k-mesh (15 holes, in PBEsol); by 0.03 eV on average and 0.13 at most with a cutoff of 600 eV and exact projectors (9 holes, in r²SCAN). Between our thin slabs of one compound, the distance of the substrate's own lines from each other varies by up to about 0.4 eV (0.7 in SrTiO₃). No shift of a surface species from a free molecule was checked against measurements, and such a one also has the error of the face's vacuum level. The lines are for this coverage, and include the field of the species in the other cells. In three PBEsol tests outside metals, a quarter of the coverage moved a line by 0.14 to 0.37 eV, or 14 to 27% of the species' change to the vacuum level. A line also depends on its structure: bonds 0.02 Å shorter moved one molecule's Hf 4f by 0.22 eV.", "substrate": {"about": "Its own lines are of a hole on one atom near the clean slab's middle, which is only 6 Å under its outermost atoms, moved by their initial-state shifts to the mean of that element's atoms there.", "binding_energy_eV": {"Al 2p3/2": {"r²SCAN": 78.35, "HSE06": 78.31, "PBEsol": 78.13}, "N 1s": {"r²SCAN": 401.78, "HSE06": 401.89, "PBEsol": 401.87}}, "electronic_permittivity_in_the_slab's_middle_in_r²SCAN": 4.1, "change_of_the_vacuum_level_from_the_clean_face's_in_r²SCAN_eV": 0.96}, "lines": [{"line": "Mo 3d5/2", "atom": "Mo1", "which_is": "Mo in ClMoO2, bonded to 2 O and Cl, and to 2 O of the surface", "atoms_like_it_with_itself": 1, "bond_lengths_ang": {"O": [1.69, 1.71], "Cl": [2.3], "surface O": [1.85, 2.47]}, "height_over_the_clean_face's_outermost_heavy_atom_ang": 1.4, "doubt": "Its energy was slow to settle, probably as electrons drifted into a level that the hole pulls down. So every functional's value may include some or all of that transfer, and a measured line may be split, or lie higher. The functionals differ by over 1 eV, which is far more than usual.", "binding_energy_eV": {"r²SCAN": 237.37, "HSE06": 238.11, "PBEsol": 236.82}, "shifts": [{"from": "free MoO2Cl2's Mo bonded to 2 O and 2 Cl", "eV": {"r²SCAN": -2.24, "HSE06": -2.16, "PBEsol": -2.32}, "initial-state_part_in_r²SCAN_eV": -1.06, "final-state_part_in_r²SCAN_eV": -1.18}], "in_r²SCAN": {"bader_charge_without_and_with_the_hole_e": [2.59, 2.32], "species'_gain_of_bader_electrons_with_the_hole": 0.4, "correction_for_the_hole's_images_already_included_eV": 4.1}}, {"line": "Cl 2p3/2", "atom": "Cl2", "which_is": "Cl in ClMoO2, bonded to Mo", "atoms_like_it_with_itself": 1, "bond_lengths_ang": {"Mo": [2.3]}, "height_over_the_clean_face's_outermost_heavy_atom_ang": 2.9, "binding_energy_eV": {"r²SCAN": 203.93, "HSE06": 204.0, "PBEsol": 203.91}, "shifts": [{"from": "free MoO2Cl2's Cl bonded to Mo", "eV": {"r²SCAN": -2.61, "HSE06": -2.59, "PBEsol": -2.66}, "initial-state_part_in_r²SCAN_eV": -1.63, "final-state_part_in_r²SCAN_eV": -0.98}], "in_r²SCAN": {"bader_charge_without_and_with_the_hole_e": [-0.53, 0.12], "species'_gain_of_bader_electrons_with_the_hole": 0.21, "correction_for_the_hole's_images_already_included_eV": 4.28}}, {"line": "O 1s", "atom": "O3", "which_is": "O in ClMoO2, bonded to Mo", "atoms_like_it_with_itself": 2, "bond_lengths_ang": {"Mo": [1.69]}, "height_over_the_clean_face's_outermost_heavy_atom_ang": 2.5, "binding_energy_eV": {"r²SCAN": 535.7, "HSE06": 535.79, "PBEsol": 535.72}, "shifts": [{"from": "free MoO2Cl2's O bonded to Mo", "eV": {"r²SCAN": -2.69, "HSE06": -2.66, "PBEsol": -2.75}, "initial-state_part_in_r²SCAN_eV": -1.53, "final-state_part_in_r²SCAN_eV": -1.16}], "in_r²SCAN": {"bader_charge_without_and_with_the_hole_e": [-0.79, -0.51], "species'_gain_of_bader_electrons_with_the_hole": 0.28, "range_of_the_like_atoms'_initial-state_shifts_from_this_one_eV": [0.0, 0.06], "correction_for_the_hole's_images_already_included_eV": 4.14}}, {"line": "O 1s", "atom": "O4", "which_is": "surface O bonded to H and Al, and to Mo of the species", "atoms_like_it_with_itself": 1, "bond_lengths_ang": {"H": [0.97], "Al": [1.75], "species Mo": [2.47]}, "height_over_the_clean_face's_outermost_heavy_atom_ang": 0.0, "binding_energy_eV": {"r²SCAN": 536.67, "HSE06": 536.67, "PBEsol": 536.59}, "in_r²SCAN": {"bader_charge_without_and_with_the_hole_e": [-1.49, -0.91], "correction_for_the_hole's_images_already_included_eV": 3.86}}, {"line": "O 1s", "atom": "O5", "which_is": "surface O bonded to Al, and to Mo of the species", "atoms_like_it_with_itself": 1, "bond_lengths_ang": {"Al": [1.74], "species Mo": [1.85]}, "height_over_the_clean_face's_outermost_heavy_atom_ang": 0.0, "binding_energy_eV": {"r²SCAN": 535.89, "HSE06": 535.87, "PBEsol": 535.9}, "in_r²SCAN": {"bader_charge_without_and_with_the_hole_e": [-1.3, -0.79], "correction_for_the_hole's_images_already_included_eV": 3.96}}], "agreement_of_the_functionals": {"shifts_whose_sign_they_agree_on": 3, "shifts_whose_sign_they_disagree_on": 0, "their_mean_span": "0.11 eV, or 4% of the shifts' mean size"}, "clean_face's_top_atoms'_binding_energies_in_r²SCAN_eV": ["O bonded to H and Al, 0.0 Å deep: 536.44"], "structure": {"about": "In Å, with z along the outward normal. The atoms with lines are numbered, and the rest of the species and the slab's nearest atoms follow.", "cell_ang": [[10.556, 0.0, 0.0], [-4.685, 8.773, 0.0], [0.0, 0.0, 26.0]], "atoms": ["Mo1 0.00 0.00 0.00", "Cl2 0.81 1.57 1.48", "O3 -1.02 -0.83 1.06", "O4 1.39 1.48 -1.42", "O5 -1.17 0.31 -1.40", "O 1.14 -1.18 -0.49", "H 2.09 1.88 -0.90", "Al -1.48 0.60 -3.09", "Al 1.24 2.03 -3.08", "H -0.12 -1.89 -2.17", "H 2.50 -0.43 -2.18", "H -3.51 -1.07 -0.75", "H -3.14 4.84 -0.83", "H -2.57 2.60 -2.21", "N -2.38 2.25 -3.16", "N 0.16 0.79 -3.99", "H 0.15 4.05 -2.22", "N 0.36 3.70 -3.16", "N 2.88 2.26 -3.98", "O 4.11 2.88 -1.44", "N -0.03 -2.15 -3.16", "N -2.58 -0.65 -3.96", "N 2.71 -0.70 -3.14", "O -3.70 4.35 -1.45", "O -0.87 5.78 -1.46", "O -4.05 -1.49 -1.43", "Al 1.05 -0.86 -4.00"]}, "run_times": ["the ground state of a slab in VASP, in PBEsol and then r²SCAN and then HSE06, with its answer to a field (135 atoms): 948 s on 16 vCPUs (AMD EPYC).", "a core hole of a slab in VASP, in PBEsol and then r²SCAN and then HSE06, 5 runs (135 atoms): 535 to 1,334 s each on 16 vCPUs (AMD EPYC, Intel Xeon)."]}